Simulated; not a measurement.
{"formula": "Rb3La2SmS6", "space_group": "C2/m", "property": "relaxed structure and formation energy", "method": {"name": "r²SCAN+rVV10", "program": "our DFT code"}, "notes": ["A learned potential took the relaxation's first steps, and DFT finished it. No distortion of lower symmetry was looked for, except any that an order of spins or orbitals brings, so the crystal may be unstable against one.", "The hull is built from a list of measured and predicted phases of these elements, in the same method. Most of those were relaxed by a learned potential and then loosely by DFT, which in a few left the potential's cell as it was.", "A label such as Rb1 counts that element's sites, in the structure's order.", "The formation energy is relative to bcc Rb, double hcp La, rhombohedral Sm and orthorhombic S₈.", "Our list of phases has no other structure of this formula, so none was compared.", "Sm is calculated as trivalent, with its 4f electrons held in the core, so their moment and levels are left out. Its PAW file is pslibrary's, regenerated with an added f projector that was set by agreement with VASP.", "Holding 4f in the core leaves false steps in formation energy from one lanthanide to the next. The energy above the hull mostly cancels these steps. A frozen 4f shell overstates the lanthanides' contraction. In our r²SCAN tests against measured cells, insulators' volumes were typically 2% too large with Pr or Nd and 1 to 2% too small with Dy to Tm, against 0.5% too large with Y, La or Lu. Sm's empty 4f level may really lie below the conduction band, and narrow the gap.", "The gap in r²SCAN+rVV10 is usually too narrow, unless a real 4f level lies inside it."], "values": {"formation_energy_eV_per_atom": -2.177, "energy_above_hull_meV_per_atom": 2, "band_gap_eV": 2.8, "gap_is_direct": false, "least_direct_gap_eV": 2.98, "density_g_per_cm3": 4.1, "volume_Å3_per_atom": 29.62, "magnetic_order_without_4f_moments": "none", "dimensions_of_bonding": 3, "is_polar": false, "nearest_neighbours_Å": {"Sm–S": 2.84, "La–S": 2.91, "Rb–S": 3.33}, "neighbours": {"Rb1": "6 S (4 at 3.33 and 2 at 3.39 Å) [RbS₆ octahedron, angles 77 to 103°]", "Rb2": "6 S (4 at 3.33 and 2 at 3.38 Å) [RbS₆ octahedron, angles 77 to 102°]", "La": "6 S at 2.91 Å [LaS₆ octahedron, angles 83 to 95°]", "Sm": "6 S at 2.84 Å [SmS₆ octahedron, angles 86 to 94°]", "S1": "1 Sm at 2.84 Å, 2 La at 2.91 Å and 3 Rb (2 at 3.33 and 1 at 3.39 Å)", "S2": "1 Sm at 2.84 Å, 2 La at 2.91 Å and 3 Rb (2 at 3.33 and 1 at 3.38 Å)"}, "lowest_mixture_of_other_formulas": [{"formula": "RbLaS2", "space_group": "R-3m", "share_of_atoms": 0.667, "formation_energy_eV_per_atom": -2.191, "structure_is_from": "the Materials Project"}, {"formula": "RbSmS2", "space_group": "R-3m", "share_of_atoms": 0.333, "formation_energy_eV_per_atom": -2.156, "structure_is_from": "the Materials Project"}], "energy_above_that_mixture_meV_per_atom": 2}, "structure": {"cell": {"a": 7.345, "b": 12.722, "c": 7.993, "beta": 107.84}, "sites": [["Rb", "2a", 0, 0, 0], ["Rb", "4g", 0, 0.3327, 0], ["La", "4h", 0, 0.1666, 0.5], ["Sm", "2d", 0, 0.5, 0.5], ["S", "4i", 0.2408, 0, 0.6999], ["S", "8j", 0.2295, 0.337, 0.6997]], "relaxed_in": "r²SCAN+rVV10", "before_relaxation": {"source": "a calculated one from the Alexandria database", "space_group": "C2/m", "cell": {"a": 7.402, "b": 12.82, "c": 8.082, "beta": 107.78}, "sites": [["Rb", "2a", 0, 0, 0], ["Rb", "4g", 0, 0.3331, 0], ["La", "4h", 0, 0.1666, 0.5], ["Sm", "2d", 0, 0.5, 0.5], ["S", "4i", 0.2389, 0, 0.6967], ["S", "8j", 0.2289, 0.3367, 0.6967]]}}, "notes_on_the_results": {"notes": ["Through its 6 S, La shares edges with 3 La and 3 Sm. Through its 6 S, Sm shares edges with 6 La. That count leaves out Rb.", "No moments survive from a start with parallel spins.", "The band gap is indirect, from Γ to the zone-boundary point k = (0, 1, 0). The least direct gap lies at a point near k = (0.51, 0.35, −0.49). Here k is in the reciprocal axes of the conventional cell."], "on_the_method": {"known_error": "On compounds with a large volume per atom in our tests, it missed measured formation enthalpies by 0.06 eV per atom and volumes by 1.7% on average. Its competing phases and elements may have used any of our builds. Put on one zero, their energies agreed within 0.13 meV per atom in nine of ten, but about one magnetic run in fifty ended in another state."}}, "run_times": {"relaxation_and_ground_state": ["The learned potential PET-OMat, first guess at the structure, which DFT may not use (12 atoms): 9 s on 4 vCPUs (AMD EPYC).", "Our DFT code, r²SCAN+rVV10 single point (12 atoms, 24 k-points, spin-polarised): 21 s on 4 vCPUs (Intel Xeon).", "Our DFT code, r²SCAN+rVV10 single point (12 atoms, 108 k-points): 8 s on 16 vCPUs (Intel Xeon).", "Our DFT code, r²SCAN+rVV10 relaxation (12 atoms, 24 k-points, 5 steps): 4 s on 16 vCPUs (AMD EPYC).", "Our DFT code, r²SCAN+rVV10 single point with band energies, 3 runs (12 atoms, 3×3×3 k-mesh): from 9 s (bands at 45 k-points) to 11 s (bands at 69 k-points) on 16 vCPUs (Intel Xeon), summing to 30 s.", "Together these used 13 vCPU-minutes."]}}